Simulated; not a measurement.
{"formula": "YCuSe2", "space_group": "P3m1", "property": "band gap", "method": {"name": "HSE06, without phonons or spin–orbit coupling, but for the values that name the coupling", "program": "dft", "known_error": "In our tests on 80 compounds of Cu or Ag, HSE06 missed the measured gap by 0.35 eV on average, and was usually too narrow."}, "caution": "The crystal's structure or ground state is in some doubt; see the notes after the results.", "values": {"band_gap_eV": 2.0, "gap_type": "indirect", "valence_top_at": "Γ", "conduction_bottom_at": "L", "least_direct_gap_eV": 2.49, "least_direct_gap_at": "Γ", "band_gap_with_spin_orbit_eV": 1.94}, "structure": {"cell": {"a": 4.08, "c": 6.404}, "sites": [["Y", "1a", 0, 0, 0], ["Cu", "1b", "1/3", "2/3", 0.3844], ["Se", "1b", "1/3", "2/3", 0.7628], ["Se", "1c", "2/3", "1/3", 0.2737]], "relaxed_in": "r²SCAN", "starting_structure": "a calculated one from the Materials Project"}, "ground_state": {"method": "r²SCAN", "program": "dft", "energy_above_hull_meV_per_atom": 12, "band_gap_eV": 1.36, "magnetic_order": "none"}, "notes_on_the_results": {"notes": ["The gap with spin–orbit coupling is HSE06's, less the 0.06 eV that the coupling takes from the gap in r²SCAN on this structure.", "The remaining notes are on the crystal's structure and ground state.", "Another structure of this formula, one built by analogy with a form of CuScSe₂, in space group C2/m, lies 9 meV per atom below the crystal."]}, "run_times": {"this_property": ["HSE06 single point with band energies (4 atoms, 240 k-points, bands at 3 k-points): 22 s on 16 vCPUs (Intel Xeon).", "r²SCAN+SOC single point with band energies (4 atoms, 144 k-points, with a search for the band edges over many further k-points): 9 s on 16 vCPUs (AMD EPYC).", "Together these used 8.3 vCPU-minutes.", "Of these, the runs added for a study of the band edges with spin–orbit coupling (methods run: r²SCAN+SOC) used 2.4 vCPU-minutes.", "A calculation may also rest on runs that weren't added for it."]}}